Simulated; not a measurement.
{"formula": "ZrNiRhPd", "space_group": "Pmmm", "property": "Bader charges", "method": {"name": "r²SCAN, with Bader's analysis of the density", "program": "our DFT code", "known_error": "In our tests on over 100 crystals, our DFT code's and VASP's mean charges of an element differed by 0.01 e in the median, and by about 0.3 e at most, in perchlorates, where our DFT code's match a calculation with all the electrons."}, "notes": ["A Bader charge is not an oxidation state: in a salt it's usually smaller, and in an alloy it also counts how the atoms share the space.", "Our own script averages the atoms' charges, and gives any maximum of the density on a bond between two like atoms of a non-metal or metalloid to those atoms.", "Electrons between the atoms, as in an electride, count as an atom's unless the density has a maximum there.", "The remaining notes are on the crystal's structure and ground state.", "r²SCAN can give a metal moments that are too large, or that the real one lacks, and can choose the wrong order."], "values": {"mean_charges_e": {"Zr": 1.72, "Ni": -0.24, "Rh": -0.77, "Pd": -0.71}, "mean_basin_volumes_Å3": {"Zr": 12.1, "Ni": 12.8, "Rh": 17.2, "Pd": 16.8}}, "structure": {"cell": {"a": 3.818, "b": 3.841, "c": 4.02}, "sites": [["Zr", "1a", 0, 0, 0], ["Ni", "1g", 0, 0.5, 0.5], ["Rh", "1f", 0.5, 0.5, 0], ["Pd", "1d", 0.5, 0, 0.5]], "relaxed_in": "r²SCAN", "starting_structure": "a calculated one from the Alexandria database"}, "ground_state": {"method": "r²SCAN", "program": "our DFT code", "energy_above_hull_meV_per_atom": 27, "magnetic_order": "ferromagnetic"}, "run_times": {"this_property": ["Our DFT code, r²SCAN single point with Bader charges (4 atoms, 3,456 k-points, spin-polarised): 41 s on 16 vCPUs (AMD EPYC)."]}}